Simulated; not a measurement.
{"material": "P6₃/mcm Sc₅Ge₃(0001) on P6₃/mmc Ta₃AlC₂(0001)", "family": "joints between two conductors", "design": {"substrate": "Ta3AlC2", "film": "Sc5Ge3", "fit": 1}, "method": "One abrupt interface between two stoichiometric slabs in vacuum, at 0 K, with the film strained to the substrate. Indices are on the axes of each space group's standard setting. Each crystal was relaxed beforehand in r²SCAN+rVV10 in VASP. The learned potential PET-MAD ranked its faces and endings, and with D3 chose the arrangement, and but for magnetic metals and some other magnets set the film's thinning and inner displacements and each slab's far face, which DFT holds as they are. r²SCAN+rVV10 in our DFT code (PAW, 480 eV, dipole correction) relaxed up to 6 Å on each side of the interface, and the same atoms of each slab alone, for up to three pairs of endings. The values are those of the pair with the highest work of separation less the cost of its two cuts, which is the potential's less what the bare slabs gain in DFT.", "check_against_measurements": {"summary": "The works were compared with published values for 30 pairs. The 6 pairs of solid elements, whose values rest on estimated surface energies, were 0.27 J/m² off (root mean square), but the 24 of a metal on a carbide, nitride or boride, mostly measured as liquid drops and then raised by 28% (the median by which the solid metals' calculated surface energies exceed their liquids' measured surface tensions), were 1.3 J/m² too high on average, and their differences hardly beat predicting none (1.15 against 1.26 J/m²). The work functions of 41 faces, nearly all of elements, were 0.31 eV off, and 0.11 eV too low on average. Works between other compounds, and the distance, are unchecked. About a fifth of the library was added after this comparison: most of its magnets, ordered alloys and semimetals, every crystal of over 24 atoms, and those with Pr, Nd or a noble gas.", "properties": {"work of separation": {"bar": "missed, with an error in a change of 1.18 J/m², against a bar of 0.45 and 1.44 for predicting no change", "least_change_taken_as_resolved": "1.45 J/m²"}, "contact potential": {"bar": "missed, with an error in a change of 0.41 eV, against a bar of 0.30 and 0.82 for predicting no change", "least_change_taken_as_resolved": "0.45 eV"}}}, "warnings": ["Nothing tests how far the two crystals would react in time, or whether this interface could be grown. Other faces, endings or oxygen contents can give very different values."], "substrate": {"formula": "Ta3AlC2", "space_group": "P6_3/mmc", "lattice_lengths_A": [3.081, 3.081, 19.154], "face": "(0001)", "cells_in_the_ending": 1, "outer_planes_before_relaxing": "Ta, C at 1.3 Å, Ta at 2.6 Å", "on_the_relaxed_bare_face": "each element's outermost atom lies at a depth of 0.0 Å for Ta, 1.2 Å for C and 7.3 Å for Al", "bare_work_function_eV": 5.08}, "film": {"formula": "Sc5Ge3", "space_group": "P6_3/mcm", "lattice_lengths_A": [7.926, 7.926, 5.889], "face": "(0001)", "cells_in_the_ending": 1, "outer_planes_before_relaxing": "Sc₃Ge₃, Sc₂ at 1.5 Å, Sc₃Ge₃ at 2.9 Å", "on_the_relaxed_bare_face": "each element's outermost atom lies at a depth of 0.0 Å for Ge and 0.1 Å for Sc", "note": "The lattice lengths are the unstrained crystal's, and the bare levels the strained film's.", "bare_work_function_eV": 4.25}, "fit": "1 cell of Sc₅Ge₃(0001) on 7 of Ta₃AlC₂(0001), with [11-20] along [5-4-10], in 57.6 Å² and 116 atoms; the film is strained by +2.9% and +2.9% in the plane and −1.2% along its normal", "values": {"work_of_separation_J_per_m2": 3.76, "shortest_distance_across_A": 2.67, "contact_potential_eV": -0.84}, "standard_errors": {}, "definitions": {"work_of_separation_J_per_m2": "The energy to part the interface into two relaxed slabs, with the film still strained.", "shortest_distance_across_A": "The shortest distance between an atom of the substrate and one of the film.", "contact_potential_eV": "The film's work function less the substrate's, on the bare faces that join."}, "search": ["the learned potential PET-MAD, with D3's dispersion, relaxed 128 placings of 6 pairs of endings, and has a work of separation of 3.96 J/m² for this one", "Ta₃AlC₂ ends, before relaxing and in one cell of its face, in Ta, C at 1.3 Å, Ta at 2.6 Å", "Sc₅Ge₃ ends, before relaxing and in one cell of its face, in Sc₃Ge₃, Sc₂ at 1.5 Å, Sc₃Ge₃ at 2.9 Å"], "other_endings": ["in the same DFT with Sc₅Ge₃ ending in Sc, Sc₃Ge₃ at 1.5 Å, Sc₂ at 2.9 Å (the cut goes through a plane of Sc₂, and leaves it partly filled, with Sc), which ranks 0.57 J/m² behind: contact potential −2.26 eV and work of separation 3.17 J/m², with a bare work function of 2.83 eV for Sc₅Ge₃ and Ge–Ta nearest across (its joined cell's furthest atom, of Sc, moved 0.80 Å)", "in the same DFT with Sc₅Ge₃ ending in Sc₂, Sc₃Ge₃ at 1.5 Å, Sc₂ at 2.9 Å, which ranks 1.02 J/m² behind: contact potential −2.69 eV and work of separation 2.73 J/m², with a bare work function of 2.39 eV for Sc₅Ge₃ and Sc–Ta nearest across (its joined cell's furthest atom, of Sc, moved 0.39 Å)"], "bonding": "shortest distance across 2.67 Å (Ge–Ta, the film's atom first); contacts within 1.17 times their covalent radii and 0.7 Å of both atoms' shortest: Ge–Ta 15.6 per nm² at 2.67–3.06 Å, Sc–Ta 17.4 per nm² at 2.96–3.43 Å", "structure": {"cell_A": [[-1.541, 8.005, 0.0], [-6.163, -5.337, 0.0], [0.0, 0.0, 43.2]], "symbols": "Al Ta C Ta C Ta Al Ta C Ta C Ta Al Ta C Ta C Ta Al Ta C Ta C Ta Al Ta C Ta C Ta Al Ta C Ta C Ta Al Ta C Ta C Ta Al Ta C Ta C Ta Al Ta C Ta C Ta Al Ta C Ta C Ta Al Ta C Ta C Ta Al Ta C Ta C Ta Al Ta C Ta C Ta Al Ta C Ta C Ta Sc Sc Sc Sc Sc Ge Ge Ge Sc Sc Sc Sc Sc Ge Ge Ge Sc Sc Sc Sc Sc Ge Ge Ge Sc Sc Sc Sc Sc Ge Ge Ge", "substrate_atoms": 84, "positions_from_the_learned_potential_A": [[-4.62, -2.67, 7.08], [-4.63, -0.89, 9.28], [-3.08, -1.78, 10.52], [-4.62, -2.67, 11.83], [-4.62, -0.89, 13.14], [-3.08, -1.78, 14.41], [-4.62, -2.67, 16.62], [-3.08, -1.78, 18.84], [-4.62, -0.9, 20.08], [-4.59, -2.69, 21.41], [-3.09, -1.82, 22.76], [-4.65, -0.92, 23.93], [-6.16, -0.01, 7.08], [-6.17, 1.78, 9.28], [-4.62, 0.89, 10.52], [-6.16, -0.0, 11.83], [-6.16, 1.78, 13.14], [-4.62, 0.89, 14.41], [-6.16, -0.0, 16.62], [-4.62, 0.89, 18.84], [-6.15, 1.78, 20.08], [-6.16, -0.0, 21.36], [-4.62, 0.88, 22.68], [-6.13, 1.77, 23.93], [-3.08, -0.01, 7.08], [-3.08, 1.78, 9.28], [-1.54, 0.89, 10.52], [-3.08, -0.0, 11.83], [-3.08, 1.78, 13.14], [-1.54, 0.89, 14.41], [-3.08, -0.0, 16.62], [-1.54, 0.89, 18.84], [-3.08, 1.77, 20.09], [-3.08, -0.02, 21.38], [-1.54, 0.89, 22.66], [-3.08, 1.77, 23.88], [-4.62, 2.66, 7.08], [-4.63, 4.45, 9.28], [-3.08, 3.56, 10.52], [-4.62, 2.67, 11.83], [-4.62, 4.45, 13.14], [-3.08, 3.56, 14.41], [-4.62, 2.67, 16.62], [-3.08, 3.56, 18.84], [-4.62, 4.45, 20.07], [-4.62, 2.7, 21.41], [-3.11, 3.58, 22.76], [-4.62, 4.45, 24.28], [-1.54, 8.0, 7.08], [-6.17, -3.56, 9.28], [-6.16, 3.56, 10.52], [0.0, 0.0, 11.83], [-6.16, -3.56, 13.14], [-6.16, 3.56, 14.41], [0.0, 0.0, 16.62], [-6.16, 3.56, 18.84], [-6.16, -3.55, 20.09], [-7.67, 2.67, 21.38], [-6.12, 3.57, 22.76], [-6.17, -3.55, 23.88], [-1.54, 2.66, 7.08], [-1.54, 4.45, 9.28], [-6.16, -1.78, 10.52], [-1.54, 2.67, 11.83], [-1.54, 4.45, 13.14], [-6.16, -1.78, 14.41], [-1.54, 2.67, 16.62], [-6.16, -1.78, 18.84], [-1.55, 4.45, 20.08], [-1.55, 2.68, 21.38], [-6.16, -1.77, 22.68], [-1.55, 4.49, 23.92], [-3.08, 5.33, 7.08], [-1.54, -0.89, 9.28], [-1.54, 6.23, 10.52], [-3.08, 5.34, 11.83], [-1.54, -0.89, 13.14], [-1.54, 6.23, 14.41], [-3.08, 5.34, 16.62], [-1.54, 6.23, 18.84], [-1.53, -0.89, 20.09], [-3.11, 5.32, 21.41], [-1.53, 6.23, 22.68], [-1.54, -0.88, 23.88], [-6.17, -0.0, 36.12], [-4.62, 4.44, 36.12], [-3.44, 1.54, 34.55], [-2.7, 6.92, 34.55], [-6.18, -3.13, 34.55], [-6.19, 2.5, 34.89], [-2.15, 4.06, 34.89], [-3.98, -1.23, 34.89], [-4.62, 4.45, 33.29], [-6.16, -0.0, 33.29], [-7.35, 2.9, 31.81], [-1.92, 2.85, 31.81], [-3.05, -0.42, 31.81], [-4.53, 1.92, 31.85], [-2.48, 5.79, 31.85], [-5.31, -2.38, 31.85], [-6.16, -0.0, 30.33], [-4.62, 4.44, 30.43], [-3.45, 1.55, 29.01], [-2.7, 6.91, 29.01], [-6.17, -3.12, 29.01], [-6.26, 2.51, 28.99], [-2.13, 4.0, 28.99], [-3.94, -1.18, 28.99], [-4.62, 4.44, 27.59], [-6.16, -0.01, 27.07], [-7.44, 2.87, 26.39], [-1.85, 2.8, 26.39], [-3.04, -0.34, 26.39], [-4.54, 2.11, 26.11], [-2.65, 5.68, 26.1], [-5.13, -2.47, 26.11]], "relaxed_positions_A": [[-4.62, -2.67, 7.08], [-4.63, -0.89, 9.28], [-3.08, -1.78, 10.52], [-4.62, -2.67, 11.83], [-4.62, -0.89, 13.14], [-3.08, -1.78, 14.41], [-4.62, -2.67, 16.62], [-3.08, -1.78, 18.84], [-4.62, -0.9, 20.09], [-4.61, -2.68, 21.42], [-3.09, -1.8, 22.76], [-4.64, -0.92, 23.96], [-6.16, -0.01, 7.08], [-6.17, 1.78, 9.28], [-4.62, 0.89, 10.52], [-6.16, 0.0, 11.83], [-6.16, 1.78, 13.14], [-4.62, 0.89, 14.41], [-6.16, 0.0, 16.62], [-4.62, 0.89, 18.84], [-6.15, 1.78, 20.09], [-6.16, -0.0, 21.4], [-4.62, 0.89, 22.7], [-6.13, 1.76, 23.95], [-3.08, -0.01, 7.08], [-3.08, 1.78, 9.28], [-1.54, 0.89, 10.52], [-3.08, 0.0, 11.83], [-3.08, 1.78, 13.14], [-1.54, 0.89, 14.41], [-3.08, 0.0, 16.62], [-1.54, 0.89, 18.84], [-3.08, 1.78, 20.1], [-3.09, 0.01, 21.4], [-1.54, 0.88, 22.68], [-3.07, 1.75, 23.92], [-4.62, 2.66, 7.08], [-4.63, 4.45, 9.28], [-3.08, 3.56, 10.52], [-4.62, 2.67, 11.83], [-4.62, 4.45, 13.14], [-3.08, 3.56, 14.41], [-4.62, 2.67, 16.62], [-3.08, 3.56, 18.84], [-4.62, 4.45, 20.1], [-4.62, 2.68, 21.42], [-3.09, 3.57, 22.76], [-4.61, 4.43, 24.22], [-1.54, 8.0, 7.08], [-6.17, -3.56, 9.28], [-6.16, 3.56, 10.52], [0.0, 0.0, 11.83], [-6.16, -3.56, 13.14], [-6.16, 3.56, 14.41], [0.0, 0.0, 16.62], [-6.16, 3.56, 18.84], [-6.16, -3.56, 20.1], [-7.71, 2.66, 21.41], [-6.14, 3.56, 22.76], [-6.18, -3.55, 23.92], [-1.54, 2.66, 7.08], [-1.54, 4.45, 9.28], [-6.16, -1.78, 10.52], [-1.54, 2.67, 11.83], [-1.54, 4.45, 13.14], [-6.16, -1.78, 14.41], [-1.54, 2.67, 16.62], [-6.16, -1.78, 18.84], [-1.54, 4.45, 20.09], [-1.53, 2.67, 21.41], [-6.16, -1.78, 22.7], [-1.54, 4.48, 23.96], [-3.08, 5.33, 7.08], [-1.54, -0.89, 9.28], [-1.54, 6.23, 10.52], [-3.08, 5.34, 11.83], [-1.54, -0.89, 13.14], [-1.54, 6.23, 14.41], [-3.08, 5.34, 16.62], [-1.54, 6.23, 18.84], [-1.54, -0.89, 20.09], [-3.09, 5.33, 21.42], [-1.54, 6.22, 22.7], [-1.52, -0.88, 23.93], [-6.16, 0.0, 36.22], [-4.61, 4.45, 36.22], [-3.43, 1.55, 34.65], [-2.69, 6.93, 34.65], [-6.17, -3.13, 34.65], [-6.18, 2.5, 35.0], [-2.14, 4.07, 35.0], [-3.97, -1.23, 35.0], [-4.61, 4.45, 33.4], [-6.15, 0.0, 33.4], [-7.34, 2.91, 31.92], [-1.91, 2.86, 31.92], [-3.04, -0.42, 31.92], [-4.52, 1.93, 31.95], [-2.47, 5.79, 31.95], [-5.3, -2.37, 31.95], [-6.16, 0.01, 30.44], [-4.61, 4.45, 30.53], [-3.46, 1.56, 29.1], [-2.69, 6.9, 29.09], [-6.16, -3.11, 29.09], [-6.24, 2.52, 29.06], [-2.13, 4.01, 29.06], [-3.94, -1.18, 29.06], [-4.61, 4.45, 27.65], [-6.17, -0.01, 27.2], [-7.42, 2.89, 26.43], [-1.87, 2.78, 26.43], [-3.01, -0.34, 26.43], [-4.54, 2.1, 26.12], [-2.62, 5.7, 26.14], [-5.18, -2.45, 26.14]], "largest_force_eV_per_A": 0.068}, "run_times": ["structure search with the learned potential PET-MAD and D3 (116 atoms): 294 s on 16 vCPUs (AMD EPYC).", "r²SCAN+rVV10 relaxation of a slab in our DFT code, 7 runs (32 to 116 atoms): 33 to 454 s each on 16 vCPUs (Intel Xeon).", "r²SCAN+rVV10 single point of a slab in our DFT code, 3 runs (116 atoms): 166 to 280 s each on 60 vCPUs (AMD EPYC, Intel Xeon).", "r²SCAN+rVV10 single point of a slab in our DFT code, 4 runs (32 to 84 atoms): 69 to 270 s each on 16 vCPUs (Intel Xeon)."]}